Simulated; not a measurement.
{"formula": "EuYAl6(BO3)8", "space_group": "C2", "property": "refractive index and optical absorption", "method": {"name": "r²SCAN by independent particles, moved to HSE06's gap, without excitons, local fields, phonons or spin–orbit coupling", "program": "dft", "known_error": "We have no test on magnets, and in our tests on 54 other crystals with direct gaps over 1.2 eV, it missed the refractive index measured below the gap by 3% on average."}, "notes": ["Spin–orbit coupling, which is left out, splits a partly filled f shell, and may change the gap and this spectrum markedly.", "The onsets share the error of HSE06's gap. We have no test on trivalent europium, whose empty 4f level may set the gap, and in our tests on three chalcogenides of divalent europium, whose gaps start from 4f levels, HSE06 was 1 to 1.5 eV narrower than the measured gap.", "Coordinates of k are in the reciprocal axes of the conventional cell.", "The remaining notes are on the crystal's structure and ground state.", "r²SCAN puts Eu's filled 4f levels too high, which narrows the gap of a compound of divalent Eu or closes it, and its volume can be 5% too small. It also binds trivalent Eu too weakly, by about 0.6 eV for each Eu atom beyond its usual error, in our test against measurement.", "Beside the open 4f shell of trivalent Ce, Eu or Yb, the gap in r²SCAN usually opens at the 4f levels, and was 4 to 8 times too narrow in our tests on five oxides.", "r²SCAN can choose the wrong magnetic order, or give one to a crystal that really has none."], "caution": "Some of these results are doubtful; see the notes after them.", "structure": {"cell": {"a": 7.258, "b": 9.258, "c": 11.046, "beta": 102.78}, "sites": [["Eu", "2a", 0, -0.0111, 0], ["Y", "2b", 0, 0.4965, 0.5], ["Al", "2a", 0, 0.5602, 0], ["Al", "2b", 0, 0.0563, 0.5], ["Al", "4c", 0.0563, 0.2225, 0.2773], ["Al", "4c", 0.0552, 0.7222, 0.7755], ["B", "4c", 0.1899, 0.28, 0.9709], ["B", "4c", 0.1921, 0.7777, 0.4721], ["B", "4c", 0.2503, 0.0018, 0.75], ["B", "4c", 0.2475, 0.4432, 0.7477], ["O", "4c", 0.0606, 0.6984, 0.3912], ["O", "4c", 0.0617, 0.2006, 0.8893], ["O", "4c", 0.0859, 0.3768, 0.6857], ["O", "4c", 0.0942, 0.8724, 0.193], ["O", "4c", 0.1018, 0.0759, 0.6758], ["O", "4c", 0.1013, 0.5762, 0.1758], ["O", "4c", 0.1581, 0.2052, 0.4543], ["O", "4c", 0.1557, 0.7116, 0.9551], ["O", "4c", 0.1818, 0.4268, 0.9829], ["O", "4c", 0.1874, 0.9245, 0.4846], ["O", "4c", 0.2503, 0.0921, 0.2493], ["O", "4c", 0.2496, 0.8524, 0.7502]], "relaxed_in": "r²SCAN", "starting_structure": "a calculated one from the Materials Project"}, "values": {"refractive_index_at_long_wavelengths": 1.71, "electronic_permittivity": 2.93, "refractive_index_at_589_nm": 1.75, "refractive_index_at_589_nm_by_polarisation": {"at 16° from c": 1.67, "along b": 1.78, "at 29° from a": 1.79}, "birefringence_at_long_wavelengths": 0.1, "birefringence_at_589_nm": 0.129, "abbe_number": 15, "onset_of_direct_absorption_at_1_per_μm_eV": 2.95, "onset_above_band_gap_eV": 0.02, "onset_of_direct_absorption_at_10_per_μm_eV": 2.97, "direct_absorption_at_589_nm_per_μm": 0, "efficiency_of_an_ideal_solar_cell_0.5_μm_thick_by_direct_absorption_percent": 4.9}, "ground_state": {"method": "r²SCAN", "program": "dft", "energy_above_hull_meV_per_atom": 0, "magnetic_order": "ferromagnetic", "kind_of_order_is_decided_in_this_method": false}, "notes_on_the_results": {"notes": ["Every transition is moved up by 2.48 eV, which makes the least direct gap 2.95 eV, as in HSE06. That is also its band gap, to within 0.02 eV. The calculated cell is nearly 2 copies of a smaller one, whose bands it folds together, so the least direct gap here may be an indirect gap of that smaller cell.", "The transition across r²SCAN's least direct gap, at the zone-boundary point k = (0.5, 0.5, −0.5) in this cell's folded zone, is forbidden or nearly so: its Kane energy 2|p|²/m is under 0.01 eV. No transition at that point up to 3.0 eV higher has a mean Kane energy of 1 eV. But absorption is strong just above that gap, so the transition across the least direct gap doesn't describe the edge.", "The polarisations' onsets lie close together: their spread, from where one reaches 1 per μm to where all do, is 0.01 eV.", "Up to 10 eV, the mean ε₂, smoothed by 0.1 eV, has a peak of 1.0 at 3.0 eV.", "Sunlight (AM1.5G) offers 2.3 mA/cm² above the band gap of 2.93 eV, of which a film 500 nm thick on a mirror, with no reflection at its front, absorbs 2.0. With only the radiative loss of a perfect absorber with that gap, a film's efficiency would be 4.9%. That is as uncertain as the absorption near the edge.", "The shift exceeds the gap that it corrects, so the strength of the absorption near the edge is uncertain. Where that absorption is strong, the index is uncertain too, even at long wavelengths. In a magnet one shift for all transitions is crude, and those within an ion's own shell, which colour many such crystals, are missing. Local fields, which are strong in a molecule or a molecular ion, would lower the index most along its bonds, and can halve the birefringence. r²SCAN misplaces the f levels of Eu, so the transitions from or to them are unreliable.", "The remaining notes are on the crystal's structure and ground state.", "Its Eu has a moment of about 6 μB, which marks it as trivalent, or nearly so. The real trivalent ion has no moment in its ground state, since its orbital moment, which is left out here, cancels its spin. r²SCAN also puts its one empty majority-spin 4f level at or just above the Fermi level, which closes any real gap or makes it far too narrow.", "The magnetic order is undecided, since the lowest states are too close to rank with confidence."]}, "run_times": {"this_property": ["HSE06 single point with band energies (40 atoms, 30 k-points, bands at 5 k-points, spin-polarised): 3.5 min on 16 vCPUs (Intel Xeon).", "r²SCAN single point with independent-particle optics (40 atoms, 120 k-points, 60-point k-mesh for the optics, 219 bands, k·p interpolation between the k-points, spin-polarised): 3.4 min on 16 vCPUs (Intel Xeon).", "r²SCAN single point with independent-particle optics (40 atoms, 120 k-points, 1 k-point for the optics, 61 empty bands, spin-polarised): 3.3 min on 16 vCPUs (Intel Xeon).", "Together these used 2.7 vCPU-hours."]}}